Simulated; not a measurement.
{"formula": "CeFe4P12", "space_group": "Im-3", "property": "the gap and the moments in HISS, a hybrid with two range separations", "method": {"name": "a middle-range hybrid, starting from the crystal as relaxed in r²SCAN", "program": "dft", "run_in": "HISS", "in_general": "HISS has exact exchange only at middle range (Lucero et al., 2012). Spin–orbit coupling and zero-point motion are left out. Allowing for those, in our tests it usually beat HSE06 in main-group semiconductors above 1.5 eV (tetrahedral ones mostly within 0.3), copper and silver halides, and wide-gap ionic crystals, though there it stays too narrow. Narrower gaps were too wide, and transition-metal oxides' by up to 3 eV. The DFT code gives the levels and the moments, and our own scripts find the band edges among them.", "caveats": ["If this gap lies between the filled and the empty d levels of Fe, a hybrid may overstate it, since in pyrite HSE06 sets such levels over 1 eV farther apart than GW does (Zhang and Jiang, 2021, Front. Chem. 9, 747972).", "The authors of HISS fitted its three parameters partly to the band gaps of a small set of solids, and this crystal may have been among them."]}, "notes": ["The DFT code calculated the crystal as relaxed in r²SCAN, with no atom moved, in HISS, which has exact exchange only at middle range, on PBE: at most 36%, where two electrons are 0.8 Å apart, and none where they meet or are far apart."], "values": {"band_gap_by_HISS_in_eV": 1.11, "excess_of_the_least_direct_gap_over_the_band_gap_by_HISS_in_eV": 0.57}, "structure": {"cell": {"a": 7.761}, "sites": [["Ce", "2a", 0, 0, 0], ["Fe", "8c", 0.25, 0.25, 0.25], ["P", "24g", 0, 0.151, 0.3513]], "relaxed_in": "r²SCAN", "starting_structure": "a calculated one from the Materials Project"}, "notes_on_the_results": {"notes": ["Band gap (HISS): 1.11 eV, indirect, from Γ to H. The least direct gap is 1.68 eV, at P. If this gap lies between the filled and the empty d levels of Fe, a hybrid may overstate it, since in pyrite HSE06 sets such levels over 1 eV farther apart than GW does (Zhang and Jiang, 2021, Front. Chem. 9, 747972). r²SCAN's own gap is 0.55 eV, from Γ to a point near k = (0.46, 0, 0.32), and its least direct gap is 0.60 eV. Here k is in the reciprocal axes of the conventional cell."]}, "run_times": {"this_calculation": ["HISS single point with band energies (17 atoms, 4×4×4 k-mesh, bands at 1 k-point): 41 s on 16 vCPUs (AMD EPYC)."]}}